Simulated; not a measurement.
{"material": "amorphous Dy₀.₈Ta₀.₂O₁.₇ on GaN", "family": "amorphous insulators on GaN and silicon carbide", "design": {"channel": "GaN", "host": "Dy", "guest": "Ta", "share": 0.2, "nitrogen": 0}, "what": "one cell of amorphous Dy₀.₈Ta₀.₂O₁.₇", "formula": "Dy29Ta7O61", "method": "Quenched from the melt with the learned potential PET-MAD, which also gave the vibrations, and relaxed with its cell in r²SCAN (our DFT code). The gap with vibrations is from one snapshot, so its difference from the gap at rest is noisy. A gap is at Γ. It passes over one filled level for every 20 anions, and up to as many empty ones that are spread over fewer than ten atoms. The optical permittivity is from r²SCAN in VASP.", "check_against_measurements": {"summary": "Barriers for holes were compared with 18 photoemission values from three groups, mostly of simple oxides on GaN. A change of insulator within one group's values was 0.63 eV off, against 1.03 eV for predicting no change, but among the metal oxides alone it was hardly better than predicting no change. Barriers for electrons failed the same check (1.6 eV off, no better than no change), and oxynitrides, the interface's own dipole and the other properties are unchecked.", "properties": {"barrier for holes": {"bar": "missed, with an error in a change of 0.63 eV, where 0.5 was allowed and predicting no change gives 1.03", "least_change_taken_as_resolved": "0.65 eV"}}, "failed": {"barrier for electrons": "an error in a change of 1.63 eV, against a bar of 0.50 and 1.60 for predicting no change"}}, "known_limit": "Against 12 measured cases on GaN and SiC, ten of this method's conduction edges were within about 0.8 eV, as often high as low. MgO's was about 3 eV too low, and that of an oxide of Al and Ti 1.5 eV too high. So a change in the barrier for electrons between insulators was no better than predicting none. Where our DFT code holds a lanthanide's 4f shell in the core, it uses pslibrary's PAW files with an added f projector. That projector was set by agreement with VASP, so a repeat in VASP isn't wholly independent.", "caveats": ["The learned potential treated Dy as Y. DFT has Dy with its 4f shell in the core, so the edges leave out any 4f levels.", "By our own rule, a cell is partly crystallised if its cations' strongest Bragg peak is over half a perfect crystal's. Glassy ones have 0.15 to 0.4 of it, and some lie between.", "The hybrid's gaps of these glasses can miss those of real films by about 2 eV either way. Silica's is 9.9 eV against a measured 8.9 (Afanas'ev and Stesmans, 2000), and MgO's barriers on GaN are 2.3 eV for holes and 0.1 for electrons, against a measured 1.2 and 2.8 (Supardan and colleagues, 2019)."], "quench_ps": 13.8, "partly_crystallised": false, "density_g_cm3": 8.283, "optical_permittivity_zz": 3.977, "gap_ev": {"r2scan": 4.134, "hse06": 5.154, "dielectric_dependent_pbe0": 5.912, "dielectric_dependent_pbe0_with_vibrations": 5.796}, "cations": {"Dy": {"anions_around": 6.379, "median_bond_angstrom": 2.291}, "Ta": {"anions_around": 5.571, "median_bond_angstrom": 1.979}}, "largest_force_left_ev_angstrom": 0.044, "structure_from_learned_potential": {"lattice_angstrom": [[11.22, 0.0, 0.0], [0.0, 11.22, 0.0], [0.0, 0.0, 11.22]], "sites_fractional": [["Dy", 0.1814, 0.6696, 0.5974], ["O", 0.595, 0.3863, 0.5801], ["Dy", 0.4041, 0.4584, 0.5447], ["O", 0.7655, 0.7243, 0.5558], ["O", 0.188, 0.6161, 0.8964], ["O", 0.5351, 0.3625, 0.9838], ["Dy", 0.654, 0.9765, 0.5063], ["Dy", 0.1786, 0.8673, 0.845], ["Dy", 0.0726, 0.4628, 0.1488], ["Dy", 0.9927, 0.4315, 0.538], ["Dy", 0.831, 0.6579, 0.3708], ["Dy", 0.8888, 0.2528, 0.2227], ["Dy", 0.2979, 0.9455, 0.5114], ["O", 0.2245, 0.5865, 0.1891], ["O", 0.8489, 0.9912, 0.5306], ["O", 0.7972, 0.4803, 0.4844], ["Ta", 0.7102, 0.319, 0.474], ["O", 0.9807, 0.6352, 0.2242], ["Dy", 0.6485, 0.1888, 0.0208], ["O", 0.0128, 0.3794, 0.326], ["O", 0.0068, 0.9758, 0.9895], ["O", 0.7768, 0.0908, 0.1974], ["O", 0.0231, 0.219, 0.7677], ["O", 0.3087, 0.8114, 0.3639], ["Ta", 0.5798, 0.5021, 0.8931], ["O", 0.4901, 0.8846, 0.5611], ["Dy", 0.8468, 0.1167, 0.6905], ["Ta", 0.1615, 0.1639, 0.6653], ["O", 0.8311, 0.8688, 0.3216], ["Dy", 0.6276, 0.4822, 0.1794], ["O", 0.6455, 0.9789, 0.0349], ["O", 0.381, 0.368, 0.7251], ["O", 0.2683, 0.0904, 0.0548], ["O", 0.0621, 0.7404, 0.7316], ["O", 0.7191, 0.3454, 0.3098], ["Dy", 0.2539, 0.9467, 0.2015], ["O", 0.1879, 0.057, 0.8043], ["O", 0.3477, 0.598, 0.6716], ["O", 0.4876, 0.1449, 0.8929], ["O", 0.085, 0.8729, 0.2532], ["Dy", 0.4509, 0.9826, 0.9999], ["O", 0.1417, 0.299, 0.5565], ["O", 0.8505, 0.263, 0.5454], ["O", 0.6717, 0.6489, 0.273], ["Dy", 0.4947, 0.1958, 0.7123], ["O", 0.8082, 0.8357, 0.093], ["O", 0.2388, 0.3546, 0.1984], ["Dy", 0.9891, 0.9784, 0.3904], ["O", 0.467, 0.3664, 0.2128], ["O", 0.0016, 0.2799, 0.065], ["Ta", 0.2759, 0.4737, 0.8115], ["O", 0.4052, 0.5468, 0.9057], ["O", 0.6523, 0.5836, 0.0093], ["O", 0.3022, 0.0813, 0.349], ["O", 0.0893, 0.8342, 0.4924], ["O", 0.135, 0.4994, 0.7099], ["O", 0.7045, 0.4157, 0.8132], ["Dy", 0.7288, 0.5537, 0.6526], ["O", 0.2464, 0.5447, 0.4235], ["O", 0.5836, 0.6211, 0.7602], ["O", 0.4726, 0.5515, 0.3889], ["O", 0.6165, 0.1721, 0.4438], ["Dy", 0.0986, 0.1409, 0.9625], ["O", 0.1033, 0.0605, 0.5552], ["Dy", 0.8254, 0.9503, 0.9314], ["Dy", 0.3334, 0.6894, 0.0356], ["Ta", 0.348, 0.4844, 0.279], ["O", 0.4152, 0.8436, 0.1408], ["Dy", 0.4917, 0.7423, 0.3021], ["Ta", 0.7248, 0.9339, 0.2017], ["O", 0.8831, 0.9383, 0.7557], ["Dy", 0.3682, 0.2735, 0.0508], ["O", 0.3548, 0.3345, 0.4044], ["Dy", 0.8726, 0.346, 0.9158], ["O", 0.8019, 0.1524, 0.8929], ["Dy", 0.4497, 0.764, 0.714], ["O", 0.1884, 0.8198, 0.0392], ["O", 0.9078, 0.5267, 0.7298], ["Dy", 0.9235, 0.8195, 0.6143], ["O", 0.653, 0.093, 0.6676], ["O", 0.99, 0.4955, 0.968], ["O", 0.0313, 0.1336, 0.2932], ["O", 0.0108, 0.617, 0.4874], ["O", 0.4449, 0.5906, 0.1717], ["O", 0.3291, 0.1315, 0.6248], ["Dy", 0.1706, 0.2489, 0.3631], ["O", 0.9391, 0.727, 0.9184], ["O", 0.7645, 0.3408, 0.0774], ["O", 0.2333, 0.3504, 0.9173], ["Dy", 0.4664, 0.1917, 0.3194], ["Dy", 0.134, 0.6973, 0.3397], ["Dy", 0.9988, 0.7929, 0.0977], ["O", 0.5936, 0.9213, 0.3107], ["O", 0.2718, 0.8315, 0.6674], ["O", 0.3862, 0.833, 0.8846], ["O", 0.4925, 0.1398, 0.1381], ["Ta", 0.0164, 0.6042, 0.84]]}, "structure_after_r2scan": {"lattice_angstrom": [[11.29, 0.258, 0.069], [0.258, 10.84, -0.045], [0.069, -0.045, 11.399]], "sites_fractional": [["Dy", 0.1795, 0.6697, 0.6009], ["O", 0.598, 0.4041, 0.5746], ["Dy", 0.4029, 0.4488, 0.5452], ["O", 0.7468, 0.7415, 0.5486], ["O", 0.1867, 0.6231, 0.9015], ["O", 0.5444, 0.3639, 0.9894], ["Dy", 0.6621, 0.9464, 0.5016], ["Dy", 0.1835, 0.8719, 0.8497], ["Dy", 0.0798, 0.4581, 0.1435], ["Dy", 0.9849, 0.4341, 0.5223], ["Dy", 0.8248, 0.6614, 0.3638], ["Dy", 0.8928, 0.2559, 0.2225], ["Dy", 0.2886, 0.9422, 0.5068], ["O", 0.2262, 0.5865, 0.19], ["O", 0.8525, 0.988, 0.539], ["O", 0.7968, 0.4908, 0.4792], ["Ta", 0.7089, 0.3224, 0.469], ["O", 0.9813, 0.6282, 0.2246], ["Dy", 0.654, 0.1855, 0.0226], ["O", 0.0147, 0.3843, 0.3246], ["O", 0.0278, 0.9776, 0.962], ["O", 0.7688, 0.1016, 0.1981], ["O", 0.0192, 0.2266, 0.7714], ["O", 0.2993, 0.8083, 0.3553], ["Ta", 0.5865, 0.5029, 0.8928], ["O", 0.4826, 0.8714, 0.545], ["Dy", 0.824, 0.1107, 0.6925], ["Ta", 0.1525, 0.1694, 0.663], ["O", 0.812, 0.8777, 0.3411], ["Dy", 0.628, 0.4795, 0.1739], ["O", 0.6546, 0.9648, 0.0396], ["O", 0.3746, 0.3551, 0.7241], ["O", 0.2773, 0.0893, 0.0557], ["O", 0.0644, 0.753, 0.7372], ["O", 0.7284, 0.3558, 0.3083], ["Dy", 0.2457, 0.9455, 0.2025], ["O", 0.2048, 0.0682, 0.8], ["O", 0.3457, 0.5934, 0.6754], ["O", 0.4893, 0.1416, 0.899], ["O", 0.0756, 0.8692, 0.2526], ["Dy", 0.4569, 0.9757, 0.0055], ["O", 0.1414, 0.3058, 0.5533], ["O", 0.8456, 0.2645, 0.5466], ["O", 0.6683, 0.6547, 0.2669], ["Dy", 0.4727, 0.1682, 0.7171], ["O", 0.8401, 0.8517, 0.1161], ["O", 0.2442, 0.3487, 0.2018], ["Dy", 0.9844, 0.979, 0.3955], ["O", 0.4739, 0.359, 0.2174], ["O", 0.0053, 0.2795, 0.0674], ["Ta", 0.2772, 0.474, 0.8155], ["O", 0.4077, 0.5411, 0.9037], ["O", 0.6472, 0.5923, 0.0079], ["O", 0.3026, 0.0777, 0.3455], ["O", 0.095, 0.8362, 0.4934], ["O", 0.1337, 0.5023, 0.7197], ["O", 0.7181, 0.4195, 0.8134], ["Dy", 0.7243, 0.562, 0.6478], ["O", 0.2422, 0.539, 0.4275], ["O", 0.5803, 0.6232, 0.7633], ["O", 0.4652, 0.5546, 0.3927], ["O", 0.6267, 0.1746, 0.439], ["Dy", 0.1169, 0.1494, 0.9582], ["O", 0.0922, 0.063, 0.5593], ["Dy", 0.842, 0.9404, 0.9357], ["Dy", 0.3399, 0.6863, 0.038], ["Ta", 0.3522, 0.4827, 0.283], ["O", 0.4153, 0.8418, 0.1434], ["Dy", 0.487, 0.7484, 0.306], ["Ta", 0.722, 0.9411, 0.2034], ["O", 0.8445, 0.921, 0.7546], ["Dy", 0.3768, 0.2737, 0.0554], ["O", 0.3616, 0.3263, 0.4029], ["Dy", 0.8781, 0.3399, 0.9173], ["O", 0.8011, 0.1465, 0.8937], ["Dy", 0.4456, 0.7654, 0.7089], ["O", 0.1964, 0.8245, 0.0446], ["O", 0.9031, 0.5641, 0.7197], ["Dy", 0.918, 0.8089, 0.6152], ["O", 0.6385, 0.0809, 0.6588], ["O", 0.9912, 0.4974, 0.9617], ["O", 0.0365, 0.1325, 0.2963], ["O", 0.0013, 0.6285, 0.4896], ["O", 0.4464, 0.5881, 0.1769], ["O", 0.3191, 0.1247, 0.6103], ["Dy", 0.1774, 0.249, 0.3637], ["O", 0.9353, 0.7383, 0.9209], ["O", 0.7683, 0.3401, 0.0763], ["O", 0.2359, 0.3515, 0.9253], ["Dy", 0.4742, 0.1712, 0.3194], ["Dy", 0.1294, 0.6934, 0.3435], ["Dy", 0.0166, 0.7754, 0.0957], ["O", 0.5846, 0.937, 0.3101], ["O", 0.2689, 0.833, 0.6669], ["O", 0.3875, 0.8321, 0.8841], ["O", 0.4993, 0.1327, 0.1365], ["Ta", 0.0145, 0.6106, 0.8369]]}, "run_times": ["r²SCAN and HSE06 on the channel's crystal in our DFT code (4 atoms): 11 s on 16 vCPUs (Intel Xeon).", "melt, quench and vibrations of the glass with PET-MAD, 6 runs (97 atoms): 867 to 1,412 s each on 4 vCPUs (Intel Xeon).", "r²SCAN relaxation of the glass in our DFT code, 6 runs (97 atoms): 192 to 1,013 s each on 16 vCPUs (Intel Xeon).", "levels of the glass in our DFT code, once with HSE06 and twice with dielectric-dependent PBE0, 6 runs (97 atoms): 287 to 488 s each on 16 vCPUs (Intel Xeon).", "melt and quench of the insulator on the channel with PET-MAD, 10 runs (285 atoms): 912 to 1,509 s each on 16 vCPUs (AMD EPYC, Intel Xeon).", "r²SCAN relaxation of the stack in our DFT code, 10 runs (375 atoms): 426 to 1,205 s each on 16 vCPUs (Intel Xeon)."]}